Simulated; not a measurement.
{"formula": "Al2S3", "space_group": "I4_1/amd", "property": "relaxed structure and formation energy", "method": {"name": "r²SCAN", "program": "dft", "known_error": "On compounds other than oxides and halides in our tests, it missed measured formation enthalpies by 0.06 eV per atom and volumes by 1.6% on average. Its competing phases and elements may have used any of our builds. Put on one zero, their energies agreed within 0.13 meV per atom in nine of ten, but about one magnetic run in fifty ended in another state."}, "notes": ["A learned potential took the relaxation's first steps, and DFT finished it. No distortion of lower symmetry was looked for, except any that an order of spins or orbitals brings, so the crystal may be unstable against one.", "The hull is built from a list of measured and predicted phases of these elements, in the same method. Most of those were relaxed by a learned potential and then loosely by DFT, which in a few left the potential's cell as it was.", "A label such as Al1 counts that element's sites, in the structure's order.", "The formation energy is relative to fcc Al and orthorhombic S₈.", "The gap in r²SCAN is typically 20 to 30% too narrow, by our tests."], "caution": "Some of these results are doubtful; see the notes after them.", "structure": {"origin_choice": 2, "cell": {"a": 7.049, "c": 29.966}, "sites": [["Al", "8c", 0, 0, 0], ["Al", "8e", 0, 0.25, 0.2047], ["Al", "16h", 0, 0.0204, 0.6683], ["S", "16h", 0, 0.0072, 0.7496], ["S", "16h", 0, 0.013, 0.078], ["S", "16h", 0, 0.0192, 0.4131]], "relaxed_in": "r²SCAN", "before_relaxation": {"source": "a calculated one from the Materials Project", "space_group": "I4_1/amd", "origin_choice": 2, "cell": {"a": 7.044, "c": 29.915}, "sites": [["Al", "8c", 0, 0, 0], ["Al", "8e", 0, 0.25, 0.2047], ["Al", "16h", 0, 0.0208, 0.6682], ["S", "16h", 0, 0.0072, 0.7496], ["S", "16h", 0, 0.0128, 0.078], ["S", "16h", 0, 0.0193, 0.413]]}}, "values": {"formation_energy_eV_per_atom": -1.243, "energy_above_hull_meV_per_atom": 0, "cohesive_energy_eV_per_atom": 4.45, "band_gap_eV": 2.07, "density_g_per_cm3": 2.68, "volume_Å3_per_atom": 18.61, "magnetic_order": "none", "dimensions_of_bonding": 3, "is_polar": false, "nearest_neighbours_Å": {"Al–S": 2.27}, "neighbours": {"Al1": "6 S (2 at 2.34 and 4 at 2.46 Å) [AlS₆ octahedron]", "Al2": "4 S at 2.27 Å [AlS₄ tetrahedron, angles 106 to 113°]", "Al3": "6 S at 2.33 to 2.51 Å [AlS₆ octahedron, angles 81 to 97°]", "S1": "4 Al (1 at 2.27, 1 at 2.44 and 2 at 2.46 Å)", "S2": "3 Al (2 at 2.33 and 1 at 2.34 Å)", "S3": "4 Al (1 at 2.27, 1 at 2.45 and 2 at 2.51 Å)"}, "shortest_distances_of_other_pairs_Å": {"Al–Al": 3.24}, "lowest_mixture_of_other_formulas": [{"formula": "Al11S16", "space_group": "P-4m2", "share_of_atoms": 0.982, "formation_energy_eV_per_atom": -1.198, "structure_is_by_analogy": true}, {"formula": "S", "share_of_atoms": 0.018}], "energy_above_that_mixture_meV_per_atom": -67}, "measured": ["Measured on Al2S3 (wurtzite): band gap 4.1 eV (298 K).", "Measured on Al2S3 (α, P61): band gap 4.1 eV (300 K).", "Measured on Al2S3 (P61): cohesive energy 4.59 eV per atom (heats of formation).", "Measured on Al2S3 (wurtzite): density 2550 kg/m³.", "Measured on Al2S3 (wurtzite, P63mc): density 2.55 g/cm³.", "Measured on Al2S3 (β, P63mc): density 2.47 g/cm³.", "Measured on Al2S3 (P61): formation enthalpy -172.9 kcal/mol, or -1.5 eV/atom (298 K, combustion microbomb calorimetry).", "Measured on Al2S3 (P61): formation enthalpy -724 kJ/mol (single crystal, 298 K)."], "notes_on_the_results": {"notes": ["Through their 6 S, Al1 and Al3 each share edges with 6 Al, and corners with 4 Al (Al–S–Al 117 to 129°). Through its 4 S, Al2 shares corners with 12 Al (Al–S–Al 117 to 129°).", "Another structure of this formula, one from the Materials Project in space group P6_1, is level with the crystal, and its volume is about 15% larger.", "The relaxed crystal is itself among the listed phases, one from the Materials Project, and the Materials Project or the COD lists a sample in its space group.", "No moments survive from a start with parallel spins.", "Whether the band gap is direct is left open, since the calculated cell is nearly 3 copies of a smaller one, whose bands it folds together."]}, "run_times": {"relaxation_and_ground_state": ["The learned potential PET-MAD, first guess at the structure, which DFT may not use (40 atoms): 11 s on 4 vCPUs (AMD EPYC).", "r²SCAN single point, 2 runs (40 atoms): 8 s (25 k-points, spin-polarised) and 10 s (64 k-points) on 16 vCPUs (AMD EPYC).", "r²SCAN relaxation (40 atoms, 25 k-points, 5 steps): 11 s on 16 vCPUs (AMD EPYC).", "r²SCAN single point with band energies, 2 runs (40 atoms, 25 k-points): 7 s (bands at 8 k-points) and 12 s (bands at 18 k-points) on 16 vCPUs (AMD EPYC).", "Together these used 14 vCPU-minutes."]}}